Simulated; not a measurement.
{"formula": "Ca7SeCl12", "space_group": "R-3", "property": "relaxed structure and formation energy", "method": {"name": "r²SCAN+rVV10", "program": "dft"}, "notes": ["A learned potential took the relaxation's first steps, and DFT finished it. No distortion of lower symmetry was looked for, except any that an order of spins or orbitals brings, so the crystal may be unstable against one.", "The hull is built from a list of measured and predicted phases of these elements, in the same method. Most of those were relaxed by a learned potential and then loosely by DFT, which in a few left the potential's cell as it was.", "A label such as Ca1 counts that element's sites, in the structure's order.", "The formation energy is relative to fcc Ca, trigonal Se and Cl₂ molecules.", "Our list of phases has no other structure of this formula, so none was compared.", "The gap of a halide in r²SCAN+rVV10 is typically 25 to 35% too narrow, by our tests."], "values": {"formation_energy_eV_per_atom": -2.719, "energy_above_hull_meV_per_atom": 42, "cohesive_energy_eV_per_atom": 4.42, "band_gap_eV": 4.95, "gap_is_direct": false, "least_direct_gap_eV": 4.97, "density_g_per_cm3": 2.25, "volume_Å3_per_atom": 29.0, "magnetic_order": "none", "dimensions_of_bonding": 3, "is_polar": false, "nearest_neighbours_Å": {"Ca–Cl": 2.7, "Ca–Se": 2.93}, "neighbours": {"Ca1": "6 Cl at 2.73 Å [CaCl₆ octahedron, angles 86 to 94°]", "Ca2": "5 Cl at 2.70 to 2.78 Å and 1 Se at 2.93 Å [CaCl₅Se octahedron, angles 85 to 102°]", "Se": "6 Ca at 2.93 Å", "Cl1": "3 Ca (1 at 2.70, 1 at 2.72 and 1 at 2.75 Å)", "Cl2": "3 Ca (1 at 2.72, 1 at 2.73 and 1 at 2.78 Å)"}, "shortest_distances_of_other_pairs_Å": {"Ca–Ca": 4.0}, "lowest_mixture_of_other_formulas": [{"formula": "CaCl2", "space_group": "Pbca", "share_of_atoms": 0.9, "formation_energy_eV_per_atom": -2.808, "structure_is_by_analogy": true}, {"formula": "CaSe", "space_group": "Fm-3m", "share_of_atoms": 0.1, "formation_energy_eV_per_atom": -2.337, "structure_is_from": "the Materials Project"}], "energy_above_that_mixture_meV_per_atom": 42}, "structure": {"cell": {"a": 14.288, "c": 9.841}, "sites": [["Ca", "3a", 0, 0, 0], ["Ca", "18f", 0.0394, 0.1837, 0.3274], ["Se", "3b", 0, 0, 0.5], ["Cl", "18f", 0.032, 0.5831, 0.1561], ["Cl", "18f", 0.0384, 0.1657, 0.8293]], "relaxed_in": "r²SCAN+rVV10", "before_relaxation": {"source": "a calculated one from the Alexandria database", "space_group": "R-3", "cell": {"a": 14.578, "c": 10}, "sites": [["Ca", "3a", 0, 0, 0], ["Ca", "18f", 0.0392, 0.1835, 0.3293], ["Se", "3b", 0, 0, 0.5], ["Cl", "18f", 0.0323, 0.5812, 0.1543], ["Cl", "18f", 0.0377, 0.1615, 0.8262]]}}, "notes_on_the_results": {"notes": ["Through its 6 Cl, Ca1 shares edges with 6 Ca. Through its 1 Se and 5 Cl, Ca2 shares edges with 6 Ca, and corners with 3 Ca (Ca–Cl/Se–Ca 167 to 180°).", "The CaCl₂ in the mixture lies 10 meV per atom below a measured form, which is in space group Pnnm (COD 1011280).", "The relaxed crystal is itself among the listed phases, one from Alexandria.", "No moments survive from a start with parallel spins.", "The band gap is indirect, from the zone-boundary point k = (0.5, 0, 0.5) to the zone-boundary point k = (0.5, 0.5, 0). The least direct gap lies at the zone-boundary point k = (0.5, 0.5, 0). Here k is in the reciprocal axes of the conventional cell."], "on_the_method": {"known_error": "On compounds with a large volume per atom in our tests, it missed measured formation enthalpies by 0.06 eV per atom and volumes by 1.7% on average. Its competing phases and elements may have used any of our builds. Put on one zero, their energies agreed within 0.13 meV per atom in nine of ten, but about one magnetic run in fifty ended in another state."}}, "run_times": {"relaxation_and_ground_state": ["The learned potential PET-MAD, first guess at the structure, which DFT may not use (20 atoms): 8 s on 4 vCPUs (AMD EPYC).", "r²SCAN+rVV10 single point, 2 runs (20 atoms): 12 s (3×3×3 k-mesh, spin-polarised) and 13 s (80 k-points) on 4 vCPUs.", "r²SCAN+rVV10 relaxation (20 atoms, 3×3×3 k-mesh, 5 steps): 10 s on 16 vCPUs (AMD EPYC).", "r²SCAN+rVV10 single point with band energies, 2 runs (20 atoms, 3×3×3 k-mesh): 17 s (bands at 47 k-points) and 17 s (bands at 58 k-points) on 16 vCPUs (AMD EPYC).", "Together these used 14 vCPU-minutes."]}}